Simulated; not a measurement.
{"property": "adsorption energy", "adsorbate": "W(CO)6", "adsorbate_name": "hexacarbonyltungsten", "adsorbate_formula": "C6O6W", "surface": "bare θ-TaN(0001), ending in Ta", "series": ["Adsorption of compounds of W on bare θ-TaN(0001), ending in Ta, changing the ligands"], "definition": "The energy of the slab with one adsorbate, less those of the relaxed clean slab and the free adsorbate, so that a negative one means binding. It has no zero-point, thermal or spin–orbit term.", "method": "Plane-wave PAW DFT, with a dipole correction and Gaussian smearing of 0.2 eV, extrapolated to none. r²SCAN+rVV10 relaxed the slabs at a cutoff of 570 eV with a shifted 2×2 mesh, and their energies are single points with a shifted 3×3 mesh. rev-vdW-DF2 and vdW-DF2 each relaxed the lowest structure and its references again, with no search of its own (so a looser form may be lower in it) and with the slab scaled to its own lattice, at 510 eV (570 for vdW-DF2). The free adsorbate is in a box, at Γ with 0.01 eV of smearing, relaxed from a conformer that the learned potential OrbMol chose. The DFT code's cutoffs are the middle of a smooth edge, and its single points have its search for lower electronic states. The slab's runs have no spin, and that with the adsorbate was tested for a magnetic state.", "slab": "The slab was cut from the bulk crystal, with 7 atomic layers, and Ta outermost on both sides. The lowest 3 are held at the bulk's places. Its cell has 48 Ta and 36 N, and one adsorbate on one side, which is 1.12 per nm².", "search": "The learned potential PET-MAD with D3 and another learned potential proposed poses from 240 starts and 64 further moves. DFT took a few steps in 10 trials, and went on to relax 3. The search was for the whole molecule, and didn't look for its reactions, whose products may lie much lower. Starts were put in contact, so a barrier may lie between the gas and a structure here.", "known_errors": "Against 5 measured energies of small molecules on RuO₂, IrO₂ and TiN, r²SCAN+rVV10 failed our check. It missed them by 0.47 eV on average (41% of their mean), mostly binding too strongly. The other methods' errors in the energies were 31% in rev-vdW-DF2, 17% in vdW-DF2 and 36% in RPBE. None of those adsorbates had W. Against the RPA on its own structures, on Cu, Ru, Mo and TiN, r²SCAN+rVV10 bound molecules more strongly by 0.42 eV on average (44%, in 38 cases), and atoms and radicals by 0.45 eV (12%, in 17). rev-vdW-DF2 did so by 21% and 13%. In 70 random cases, two searches that were at least as thorough as this one differed by over 0.05 eV in five (by up to 1.2 eV, or about 50%), and in a sixth only one of them found a minimum with the molecule whole. So a lower structure is missed in a few per cent or more. In 25 cases, 1.3 to 2 times the area moved the energy by 0.02 eV on average (1%), and 0.19 at most. On ten metallic faces two more held layers moved CO's and O's energies by 0.06 eV on average (2%), and by 0.13 at most.", "notes": ["θ-TaN has the structure of WC, and isn't the usual hexagonal phase, ε. Barrier films are mostly cubic or amorphous.", "The energies here count from a higher, metastable form."], "adsorption_energy_eV": {"r²SCAN+rVV10": -8.61, "rev-vdW-DF2": null, "vdW-DF2": null}, "why_null": {"rev-vdW-DF2": "It didn't keep this form in that functional. It is split into C6O4W (bonded to the surface's Ta) and 2 × O (bonded to the surface's Ta). Within the adsorbate 2 C–O bonds opened.", "vdW-DF2": "It didn't keep this form in that functional. It is split into C4O2W (bonded to the surface's Ta), 2 × O (bonded to the surface's Ta) and 2 × CO (bonded to the surface's Ta). Within the adsorbate 2 W–C and 2 C–O bonds opened."}, "log10_of_the_desorption_rate_per_s": {"about": "Only an estimate, which takes the binding energy for the barrier. Its prefactor of 1e16 per second is assumed, and could be off by two or three powers of ten. Each 0.1 eV of error in the energy is about another, and r²SCAN+rVV10 mostly binds too strongly, so the true rate is probably higher. A reaction may come first.", "150 °C": {"r²SCAN+rVV10": -87}, "300 °C": {"r²SCAN+rVV10": -60}}, "in_r²SCAN+rVV10": {"geometry": {"about": "A bond here is a distance within 0.4 Å of the sum of two covalent radii, or 0.3 Å with H.", "binding": "Its W is bonded to 2 Ta of the surface; 4 of its C are each bonded to 3 Ta of the surface; 2 of its O are each bonded to 3 Ta of the surface; 2 of its O are each bonded to 2 Ta of the surface.", "bonds_to_the_surface": {"adsorbate W (which had bonds to 6 C) to surface Ta (which had 3 N among its neighbours)": {"ang": [2.79, 2.8], "bond_index_ICOBI": [0.31, 0.31]}, "adsorbate C (which had bonds to 1 O and 1 W) to surface Ta (which had 3 N among its neighbours)": {"ang": [2.02, 2.03, 2.23, 2.23, 2.26, 2.27, 2.27, 2.27, 2.44, 2.44, 2.49, 2.49], "bond_index_ICOBI": [0.96, 0.96, 0.6, 0.6, 0.42, 0.38, 0.38, 0.42, 0.21, 0.21, 0.23, 0.22]}, "adsorbate O (which had bonds to 1 C) to surface Ta (which had 3 N among its neighbours)": {"ang": [2.14, 2.14, 2.16, 2.16, 2.25, 2.25, 2.28, 2.29, 2.29, 2.29], "bond_index_ICOBI": [0.4, 0.4, 0.39, 0.39, 0.34, 0.34, 0.33, 0.33, 0.3, 0.3]}}, "height_of_its_lowest_O_over_the_outermost_Ta_ang": 1.35, "its_most_changed_bonds_free_and_adsorbed_ang": {"W–C": [[2.048, 2.398], [2.048, 2.396], [2.048, 1.998], [2.048, 2.096]], "C–O": [[1.142, 1.473], [1.142, 1.47], [1.142, 1.312], [1.142, 1.312]]}, "largest_move_in_the_slab_but_for_H_ang": {"Ta": 0.17}, "shortest_distance_to_its_periodic_images_ang": 4.43}, "parts_of_the_energy_eV": {"straining_the_slab": 0.47, "straining_the_adsorbate": 13.67, "between_its_periodic_images_without_the_slab": -0.04, "joining_the_two_in_those_shapes": -22.71}, "rVV10's_term_within_the_whole_eV": -1.22, "bader_charges_e": {"net_on_the_adsorbate's_atoms": -5.6, "at_its_closest_bonds_before_and_after": {"adsorbate W (which had bonds to 6 C)": [1.63, 1.5], "adsorbate O (which had bonds to 1 C)": [-1.17, -1.14], "adsorbate C (which had bonds to 1 O and 1 W)": [0.9, -0.19], "surface Ta (which had 3 N among its neighbours)": [0.79, 1.54]}}, "dipole_of_the_free_adsorbate_debye": 0.0, "work_function_clean_and_covered_eV": [5.23, 5.23], "d_band_centre_of_the_clean_site_from_the_fermi_level_eV": {"Ta": 1.42}, "other_relaxed_structures": [{"binding": "3 of its C are each bonded to 3 Ta of the surface; 2 of its O are each bonded to 3 Ta of the surface; 1 of its O is bonded to 2 Ta of the surface.", "closest_bonds": ["adsorbate C (which had bonds to 1 O and 1 W) to surface Ta (which had 3 N among its neighbours), 2.02 Å", "adsorbate O (which had bonds to 1 C) to surface Ta (which had 3 N among its neighbours), 2.10 Å"], "energy_from_the_same_zero_eV": -8.0}, {"binding": "It is split into C5O5W (bonded to the surface's Ta) and CO (bonded to the surface's Ta). Within the adsorbate 1 W–C bond opened.", "energy_from_the_same_zero_eV": -8.01}], "structure": {"about": "In Å, from the slab's nearest atom, with z along the outward normal.", "cell_ang": [[10.15, 0.0, 0.0], [-5.075, 8.79, 0.0], [0.0, 0.0, 30.0]], "adsorbate": ["W 1.05 1.18 2.31", "C 1.75 2.96 1.45", "O 1.03 4.24 1.37", "C 3.15 0.30 1.54", "O 3.84 -0.77 1.84", "C 0.75 -1.07 1.55", "O 1.34 -2.21 1.83", "C 0.30 2.47 3.63", "O -0.14 3.22 4.38", "C -0.84 1.46 1.45", "O -1.59 2.73 1.37", "C 1.65 0.11 3.92", "O 2.02 -0.54 4.79"], "nearest_atoms_of_the_slab": ["Ta 0.00 0.00 0.00", "Ta 2.59 1.50 0.00", "Ta 2.65 4.44 -0.01", "Ta -2.57 1.42 -0.01", "Ta 0.04 2.92 -0.04", "Ta 2.65 -1.61 0.11", "Ta 0.10 -2.97 0.07", "Ta 5.12 -0.07 0.07", "Ta -2.49 4.33 0.00", "Ta 0.08 5.82 0.00", "N 0.92 4.38 -1.44", "N -1.66 2.89 -1.45", "N 3.44 -0.03 -1.43", "N 0.90 -1.50 -1.43", "N 3.45 2.94 -1.46", "N -1.68 -0.02 -1.47", "N 0.89 1.46 -1.48", "Ta -2.50 -1.50 -0.01", "Ta 5.14 2.92 -0.01"]}}, "orbital_levels_from_the_vacuum_eV": {"about": "An empty level within 1.2 eV of the vacuum is left out.", "r²SCAN+rVV10": {"free_adsorbate": {"highest_filled": -6.6, "lowest_empty": -2.74}}}, "runs_below": "They are those on the slab with its adsorbate, and any that ran out of memory. The references' had like inputs, and are left out with their warnings. The first steps were stopped after six on purpose, which the DFT code can call a failure.", "run_times": ["relaxations with a learned potential, and not DFT (97 atoms): 33 s on one shared H100.", "search for poses with the learned potential PET-MAD-S 1.6.0 and D3 (97 atoms): 875 s on 16 vCPUs (Intel Xeon).", "r²SCAN+rVV10 first steps from several poses in the DFT code, 3 runs (97 atoms): 952 to 1,194 s each on 8 vCPUs (AMD EPYC, Intel Xeon).", "r²SCAN+rVV10 relaxation, 3 runs (97 atoms): 232 to 1,398 s each on 8 vCPUs (AMD EPYC, Intel Xeon).", "r²SCAN+rVV10 single point (97 atoms): 7,829 s on 16 vCPUs (Intel Xeon).", "r²SCAN+rVV10 single point, 2 runs (97 atoms): 890 to 1,887 s each on 8 vCPUs (AMD EPYC, Intel Xeon).", "run in the DFT code that needed more memory: 762 s on 8 vCPUs (AMD EPYC).", "rev-vdW-DF2 relaxation (97 atoms): 313 s on 8 vCPUs (Intel Xeon).", "rev-vdW-DF2 single point (97 atoms): 502 s on 8 vCPUs (Intel Xeon).", "vdW-DF2 relaxation (97 atoms): 1,602 s on 8 vCPUs (AMD EPYC).", "vdW-DF2 single point (97 atoms): 325 s on 8 vCPUs (Intel Xeon)."]}